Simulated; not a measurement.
{"formula": "Ca11Al14O32", "space_group": "C2", "property": "vacancy", "of": {"defect": "Ca vacancy", "site": ["Ca", "2a", 0, 0, 0], "charge": 0}, "method": {"name": "r²SCAN supercell, relaxed in a fixed cell", "program": "dft", "known_error": "In 25 pure metals the vacancy's energy was 0.3 eV from the measured one on average and up to 1.1 eV off, and five vacancies other than O's in compounds with a gap were 0.2 to 1.1 eV too low; no alloy or metallic compound was checked, and of magnetic compounds only two oxides, whose O vacancies were 0.3 and 0.9 eV too high."}, "notes": ["It is in a supercell of 114 atoms that repeats every 11.9 Å.", "In the compound the chemical potential of Ca is at most its element's, and wherever it is lower, the vacancy costs less by as much.", "Only the neutral defect was calculated, though in a crystal with a gap a charged one may cost less.", "An element's sites are numbered in the order in which the structure lists them.", "The remaining notes are on the crystal's structure and ground state.", "The gap in r²SCAN is typically 20 to 30% too narrow, by our tests."], "values": {"formation_energy_with_its_atom_put_in_its_element_eV": 9.54, "element_as": "fcc Ca (space group Fm-3m)", "change_of_net_moment_muB": 0.0}, "structure": {"cell": {"a": 16.972, "b": 11.986, "c": 11.945, "beta": 134.74}, "sites": [["Ca", "2a", 0, 0, 0], ["Ca", "2a", 0, 0.4742, 0], ["Ca", "2b", 0, 0.7275, 0.5], ["Ca", "4c", 0.1124, 0.8637, 0.8609], ["Ca", "4c", 0.1338, 0.3558, 0.3882], ["Ca", "4c", 0.2477, 0.1111, 0.6321], ["Ca", "4c", 0.2499, 0.6098, 0.8871], ["Al", "2a", 0, 0.7359, 0], ["Al", "2b", 0, 0.9886, 0.5], ["Al", "4c", 0.017, 0.5936, 0.2498], ["Al", "4c", 0.0176, 0.1269, 0.2868], ["Al", "4c", 0.1255, 0.3592, 0.8735], ["Al", "4c", 0.2263, 0.8772, 0.2124], ["Al", "4c", 0.2325, 0.8434, 0.7496], ["Al", "4c", 0.2492, 0.6098, 0.6251], ["O", "4c", 0.0325, 0.2602, 0.7382], ["O", "4c", 0.0434, 0.4652, 0.8492], ["O", "4c", 0.0556, 0.6449, 0.1548], ["O", "4c", 0.0622, 0.0582, 0.4525], ["O", "4c", 0.0644, 0.6787, 0.748], ["O", "4c", 0.0683, 0.0458, 0.8844], ["O", "4c", 0.0948, 0.8274, 0.034], ["O", "4c", 0.1008, 0.8968, 0.6555], ["O", "4c", 0.1475, 0.5534, 0.436], ["O", "4c", 0.1497, 0.1633, 0.3613], ["O", "4c", 0.1805, 0.4235, 0.2456], ["O", "4c", 0.1918, 0.0145, 0.2232], ["O", "4c", 0.1926, 0.7106, 0.6571], ["O", "4c", 0.2148, 0.4128, 0.8607], ["O", "4c", 0.2174, 0.3052, 0.0659], ["O", "4c", 0.2189, 0.2957, 0.6302]], "relaxed_in": "r²SCAN", "starting_structure": "a calculated one from the Materials Project"}, "ground_state": {"method": "r²SCAN", "program": "dft", "energy_above_hull_meV_per_atom": 14, "magnetic_order": "none"}, "notes_on_the_results": {"notes": ["Of the sites that DFT relaxed, the cheapest is Ca1. With no atom moved, it would take 11.27 eV in a run without spin, and perhaps far less with spin. In the unrelaxed cell, electrons or holes crowd the bands, for which our own rough estimate has taken 0.21 eV off. Without such corrections, relaxing gains 1.94 eV.", "Relaxing moves the nearest atoms: 6 O by between 0.62 Å inwards and 0.57 Å outwards. That counts only the distance from the site, and the whole move is up to 1.75 Å. The distances that shorten by 0.4 Å or more, to under 3.6 Å, are 1 Al–O from 3.81 to 1.77 Å, 1 O–O from 3.00 to 1.49 Å, 1 Ca–O from 3.95 to 3.26 Å, 1 Al–O from 3.44 to 2.66 Å, 1 Al–O from 4.59 to 2.84 Å, 1 Al–O from 4.16 to 3.55 Å and 5 more, which may include new bonds. Further out, 1 Al and 1 O move by 0.8 to 2.0 Å.", "The crystal's gap in r²SCAN is 3.83 eV, and the vacancy leaves 2.0 electrons in it, about 0.4 eV above the valence band. Further filled levels lie up to about 0.3 eV above the valence band.", "A learned potential (PET-OMat) gave DFT its first guesses, and found no other low minimum by pushing the atoms around this vacancy. 12 further starting structures for DFT, on three of the sites, had a new bond between two of the vacancy's anions. One of those gave the lowest form. Such a starting structure might lower another site too. Also relaxed: Ca1 from its first guess, 0.24 eV higher (its largest move is O's 0.51 Å); Ca7 from its first guess, 0.25 eV higher (its largest move is O's 0.49 Å); Ca3 from its first guess, 0.35 eV higher (its largest move is O's 0.47 Å); Ca4, 0.45 eV higher; Ca2, 0.61 eV higher; Ca5, 0.64 eV higher; Ca6, 0.66 eV higher; Ca1 from a starting structure with bonded anions, 1.84 eV higher; Ca7 from a starting structure with bonded anions, 2.10 eV higher; Ca3 from a starting structure with bonded anions, 2.51 eV higher; Ca1 from a starting structure with bonded anions, 2.57 eV higher; Ca3 from a starting structure with bonded anions, 2.87 eV higher; and 2 more."]}, "run_times": {"this_property": ["The learned potential PET-OMat, relaxations of a supercell with a vacancy (113 atoms, 7 defect positions): 4.7 min on 16 vCPUs (Intel Xeon).", "r²SCAN relaxation in a fixed cell, 45 runs (4 k-points): from 17 s (113 atoms, 5 steps) to 4.4 min (113 atoms, spin-polarised, 11 steps) on 16 vCPUs, summing to 64 min.", "r²SCAN single point, 62 runs (113 atoms): from 18 s (4 k-points) to 3.8 min (4 k-points, spin-polarised) on 16 vCPUs, summing to 62 min.", "r²SCAN single point, 2 runs (57 atoms): 19 s (2×2×2 k-mesh) and 57 s (24 k-points) on 4 vCPUs (Intel Xeon 6975P-C).", "Together these used 35 vCPU-hours.", "Its runs, timed or not, include those on the perfect crystal, but not any shared ones behind its element's energy."]}}